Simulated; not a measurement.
{"formula": "NaPb2ScCl8", "space_group": "P2/m", "property": "refractive index and optical absorption", "method": {"name": "r²SCAN with spin–orbit coupling, by independent particles, with the shift that would give HSE06's gap without the coupling, and without excitons, local fields or phonons", "program": "dft", "known_error": "In our tests it missed 15 measured gaps of compounds of Tl, Pb or Bi by 0.4 eV on average, mostly too low, and eight refractive indices were 4% too high."}, "notes": ["Each transition is smeared by 0.1 eV, which limits how well an onset is placed.", "In our tests on five halides of Tl or Pb, HSE06's gap with the coupling was 0.4 to 1.0 eV narrower than the measured one.", "The remaining notes are on the crystal's structure and ground state.", "The gap of a halide in r²SCAN+rVV10 is typically 25 to 35% too narrow, by our tests.", "With spin–orbit coupling a gap in r²SCAN+rVV10 is usually too narrow, so it needn't be nearer the real one than the gap without."], "structure": {"cell": {"a": 6.236, "b": 8.215, "c": 6.558, "beta": 90.47}, "sites": [["Na", "1a", 0, 0, 0], ["Pb", "2l", 0.5, 0.2515, 0.5], ["Sc", "1b", 0, 0.5, 0], ["Cl", "2m", 0.2534, 0, 0.6581], ["Cl", "2n", 0.2116, 0.5, 0.6794], ["Cl", "4o", 0.2322, 0.2769, 0.1377]], "relaxed_in": "r²SCAN+rVV10", "starting_structure": "a calculated one from the Alexandria database"}, "values": {"refractive_index_at_long_wavelengths": 1.92, "electronic_permittivity": 3.69, "refractive_index_at_589_nm": 1.98, "refractive_index_at_589_nm_by_polarisation": {"at 35° from c": 1.98, "along b": 1.99, "at 35° from a": 1.99}, "birefringence_at_long_wavelengths": 0.014, "birefringence_at_589_nm": 0.012, "abbe_number": 20, "onset_of_direct_absorption_at_1_per_μm_eV": 4.13, "onset_above_band_gap_eV": 0.13, "onset_of_direct_absorption_at_10_per_μm_eV": 4.36, "direct_absorption_at_589_nm_per_μm": 0, "efficiency_of_an_ideal_solar_cell_0.5_μm_thick_by_direct_absorption_percent": 0.0}, "ground_state": {"method": "r²SCAN+rVV10", "program": "dft", "energy_above_hull_meV_per_atom": 53, "magnetic_order": "none"}, "notes_on_the_results": {"notes": ["Every transition is moved up by 0.86 eV, which without the coupling would make the least direct gap 4.26 eV, as in HSE06. The coupling narrows r²SCAN's least direct gap by 0.26 eV, to 3.14 eV, which the shift makes 4.00 eV. It narrows r²SCAN's band gap by 0.20 eV, and the same change turns the 4.20 eV in HSE06 into 4.00 eV.", "Some polarisation reaches 1 per μm at 4.06 eV, and at 4.29 eV all of them do, a spread of 0.22 eV. The first polarisation lies at 31° from c and the last along b, 90° apart.", "Up to 11 eV, the mean ε₂, smoothed by 0.1 eV, has peaks of 2.7 at 4.6 eV, 4.5 at 6.0 eV and 4.7 at 7.4 eV.", "Without the coupling, by the same functional and shift, absorption would reach 1 per μm at 4.29 eV, which is 0.09 eV above its band gap of 4.20 eV; the spread between polarisations would be 0.30 eV; the index at 589 nm would be 1.95; the Abbe number would be 23.0; a film's efficiency would be 0.0%.", "HSE06's own gap with the coupling is 3.82 eV, where this spectrum takes 4.00."]}, "run_times": {"this_property": ["r²SCAN single point, 2 runs (12 atoms): 13 s (36 k-points) and 32 s (108 k-points) on 4 vCPUs (Intel Xeon).", "r²SCAN single point with band energies (12 atoms, 36 k-points, bands at 74 k-points): 12 s on 16 vCPUs (Intel Xeon).", "r²SCAN single point with band energies, 2 runs (12 atoms, 36 k-points): 9 s (bands at 10 k-points) and 19 s (bands at 20 k-points) on 4 vCPUs (Intel Xeon).", "HSE06 single point with band energies (12 atoms, 16 k-points, bands at 6 k-points): 20 s on 16 vCPUs (Intel Xeon).", "r²SCAN+SOC single point with band energies (12 atoms, 36 k-points, with a search for the band edges over many further k-points): 20 s on 16 vCPUs (Intel Xeon).", "r²SCAN+SOC single point with independent-particle optics (12 atoms, 32 k-points, 864-point k-mesh for the optics, 234 bands): 7.3 min on 16 vCPUs (Intel Xeon).", "r²SCAN single point with independent-particle optics (12 atoms, 32 k-points, 864-point k-mesh for the optics, 117 bands): 90 s on 16 vCPUs (AMD EPYC).", "r²SCAN single point with independent-particle optics (12 atoms, 54 k-points, 117 bands, k·p interpolation between the k-points): 69 s on 4 vCPUs (Intel Xeon).", "Together these used 2.7 vCPU-hours."]}}